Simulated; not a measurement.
{"formula": "Ir2ZnAl", "space_group": "P4/mmm", "property": "phonon-limited electrical resistivity", "method": {"name": "Harmonic phonons and their coupling to the electrons by linear response in PBEsol, with spin–orbit coupling, and then the Boltzmann equation, whose result our own script scales to the converged plasma energy", "program": "our DFT code", "known_error": "In our tests on 16 heavy metals it gave 0.6 to 1.3 times the measured resistivities, and typically 0.85 times."}, "notes": ["The mesh of phonons stands for a supercell 12 Å wide. The electrons' smearing of 0.4 eV, with which the phonons were calculated, can hide a weak charge-density wave. For the sums over the Fermi surface, the phonons and their coupling were interpolated onto a much denser mesh.", "The resistivity that is given without an axis is the inverse of the conductivity's mean over directions, the mean free path is a mean too, and the plasma energy a root mean square.", "In our tests on 19 superconductors, which were without spin–orbit coupling, λ in PBEsol missed the value inferred from experiment by a factor of 1.4 on average.", "It's in PBEsol since we don't run r²SCAN's linear response with spin–orbit coupling."], "caution": "Some of these results are doubtful; see the notes after them.", "structure": {"cell": {"a": 2.99, "c": 6.013}, "sites": [["Ir", "2g", 0, 0, 0.255], ["Zn", "1c", 0.5, 0.5, 0], ["Al", "1d", 0.5, 0.5, 0.5]], "relaxed_in": "r²SCAN", "starting_structure": "a calculated one from the Open Quantum Materials Database"}, "values": {"resistivity_300K_microohm_cm": 4.4, "resistivity_by_axis_300K_microohm_cm": {"a": 4.1, "c": 5.0}, "resistivity_rise_300K_percent_per_K": 0.36, "resistivity_77K_microohm_cm": 0.75, "resistivity_of_8nm_wire_along_best_of_three_axes_300K_microohm_cm": 16, "current_weighted_mean_free_path_300K_nm": 28, "drude_lifetime_300K_fs": 29, "electronic_thermal_conductivity_by_wiedemann_franz_300K_W_per_m_K": 170, "plasma_energy_eV": 6.2, "plasma_energy_by_axis_eV": {"a": 6.4, "c": 5.8}, "root_mean_square_fermi_speed_1e6_m_per_s": 0.87, "states_of_both_spins_at_fermi_level_per_eV_per_atom": 0.26, "electron_phonon_coupling_lambda": 0.15, "transport_electron_phonon_coupling": 0.15, "phonon_energy_below_which_half_of_the_transport_coupling_lies_meV": 14, "phonon_energy_below_which_half_of_the_resistivity_at_77K_lies_meV": 13}, "ground_state": {"method": "r²SCAN", "program": "our DFT code", "energy_above_hull_meV_per_atom": 0, "magnetic_order": "none"}, "notes_on_the_results": {"notes": ["A separate calculation in r²SCAN, without spin–orbit coupling, gave 2.9 μΩ cm at 300 K, so either value may be well off.", "The values aren't for the structure given, but for the one to which it relaxes again in PBEsol without spin–orbit coupling, where its volume is 0.7% smaller.", "In μΩ cm, the resistivity is 1207 times the transport coupling, λ_tr, over the square of the plasma energy in eV, times 0.96 for how fully 300 K excites the phonons, and times 0.98 for the rest: the current favours the states that scatter least, and the bands change within kT of the Fermi level. The rise with temperature and the value at 77 K are by Ziman's formula, which at 77 K lay 10 to 80% above the full Boltzmann equation in our tests.", "The wire is a square one along a, the best of three directions at right angles, whose walls scatter every electron diffusely. Wires in other directions may differ: in our two tests on cubic metals, they gave up to 7% more in NiAl, and about twice as much in ReO₃.", "The mean free path isn't scaled to the converged plasma energy, and its convergence with the mesh for the Fermi surface wasn't checked. With an eighth of the points on the mesh for the Fermi surface, the resistivity comes out 2% lower, and changes by up to 2% along single directions, and the wire's differs by under 1%. The full mesh's density of states is within 3% of the converged one. The phonons' own mesh wasn't refined.", "The remaining notes are on the crystal's structure and ground state.", "An estimate puts this formula's other structure higher. It rests on a stored DFT result in VASP's r²SCAN, shifted by a fit to the scale of our DFT code's r²SCAN. Only the shift depends on a structure that a learned potential relaxed."]}, "run_times": {"this_property": ["Our DFT code, PBEsol single point (4 atoms, 192 k-points): 5 s on 4 vCPUs (Intel Xeon).", "Our DFT code, PBEsol relaxation, 2 runs (4 atoms, 5 steps): 10 s (648 k-points) and 30 s (3,872 k-points) on 4 vCPUs (Intel Xeon).", "Our DFT code, PBEsol+SOC DFPT electron–phonon coupling with its ground state, Boltzmann resistivity and Eliashberg equations (4 atoms, 864 k-points, 32-point q-mesh, 10,976-point fine k- and q-mesh): 22 min on 60 vCPUs (Intel Xeon).", "Together these used 22 vCPU-hours."]}}